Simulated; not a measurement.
{"property": "capture of carriers at a defect's level", "host": "4H-SiC", "formula": "SiC", "space_group": "P6_3mc", "defect": "Si on a site of C next to a vacancy of C", "symbol": "Si_C–v_C", "level": "(0/-1)", "lies_on": "the hexagonal site of C and the quasi-cubic site of C", "series": ["Capture at the levels of Si_C–v_C in 4H-SiC", "Capture at the (0/-1) level of Si_C in 4H-SiC, alone and with a neighbouring defect", "Capture at the (0/-1) level of v_C in 4H-SiC, alone and with a neighbouring defect"], "method": "Every value is calculated by DFT, and not measured, in our plane-wave PAW DFT code. Each is under its method's name: the screened hybrid HSE06; DD-r²SCAN, which is r²SCAN with a share of 1/ε∞ = 0.151 of unscreened exact exchange; the middle-range hybrid HISS; or plain r²SCAN, whose gap is too narrow. The cell has 160 sites, on r²SCAN's lattice, with a shifted 2×2×2 k-mesh and smooth cutoffs centred on 390 eV (HSE06, DD-r²SCAN, HISS and r²SCAN). Each charge's start came from a search of many sites, shapes and spins in r²SCAN and HSE06, on an earlier build. HSE06 relaxed those starts. To find two states that a downhill path joins, one charge's structure is then given the other charge and relaxed. Each method relaxed both states at those spins, and followed each along the line through the minima, with closed shells kept unpolarised. Lower electronic states were searched for at both minima's structures, and not at the other points. The points take a looser SCF tolerance than the default, which moved a test's energy by under 0.2 meV. Where the carrier leaves its orbital on the defect, the difference of the two curves is extended as a straight line. Levels have Kumagai and Oba's correction (Phys. Rev. B 89, 195205), and count from that method's own band edges. The ions beyond the cell are added, as a second vibration that a point charge displaces, to the relaxation energies, Huang–Rhys factors, light, barriers and cross-sections. Cross-sections follow Alkauskas, Yan and Van de Walle (Phys. Rev. B 90, 075202), on each method's anharmonic curves. All take HSE06's electron–phonon coupling with the bands within 26 meV of the edge, uncorrected for the cell's charge, and a point charge's Sommerfeld factor at HSE06's harmonic mean mass. That analysis is by our own code. There is no spin–orbit coupling, dispersion term, vibrational entropy or narrowing of the gap by vibrations.", "lab_check": {"result": "This kind missed most of the marks that were set before it was compared with measurements. Only its levels passed. The figures are HSE06's, mostly for Si, Ge and GaN, and no gate oxide or silicon nitride was checked.", "levels": "Passed in HSE06 and DD-r²SCAN, and missed in the other two. 55 of 57 were found, and missed by 0.13 eV on average (10% of the gap), and by up to 0.67. DD-r²SCAN's missed by 0.13, HISS's by 0.18 and r²SCAN's by 0.28. Differences within a host missed by 0.14 eV, which is 90% of their mean size, though those over 0.2 eV had the right sign in 93% of pairs. The only three in oxides (Ga₂O₃ and ZnO) were all about 0.4 eV too shallow (34 to 71% of their depth). HSE06's gaps of GaN and AlN are 8% too narrow, and the other hybrids' 5 to 16% too wide. Oxides' gaps may be further off.", "relaxation_energies": "Missed. 20 were too large by 0.17 eV on average (53% of the measured mean), as an offset and not a factor, and the other hybrids' were larger still. In GaN about 0.07 eV of that comes from how the measured ones are defined. Changes within a host were good to 28%, and those over 0.1 eV had the right sign in 96% of pairs. Ten phonon energies were 37% too low, largely as they leave out the ions beyond the cell.", "light": "Missed. All 16 energies were too low, by 0.45 eV on average (17%; DD-r²SCAN's missed by 12% and HISS's by 11%) and by up to 1.3 in ZnO, though changes over 0.2 eV within a host all had the right sign. Ten widths in GaN were within 11% on average, but their order was unreliable.", "cross_sections": "Missed badly. 30 of 44 got a value. The 16 that release under three times their relaxation energy were off by a median factor of 10, and by up to 10⁵. The other 14 were off by a median factor of about 6,000, and by up to 10¹⁰ or more, nearly all too low, as were all 7 at attractive centres.", "barriers": "Missed. The cross-sections' own had a value for only 11, which missed by 0.02 eV on average, or as much as their size. Of the 16 classical barriers on the curves, 8 were under 0.1 eV, and the rest were 0.12 to 2.3 eV. So a high barrier or a small cross-section here doesn't show that the real capture is slow."}, "known_error": "A random sample, of 69 levels of 25 defects, was repeated in HSE06 in a cell about twice as large, at one k-point. In gaps over 2 eV the levels moved by 0.3% of the gap on average, the relaxation energies by 1.5% of their mean and the barriers by 5% of theirs. In narrower gaps those were 1.3%, 7% and 27%, the last mostly in a few cases. Cross-sections typically moved under twofold, but at worst by over 10⁵ (in Ge). By the later, fuller set of those repeats, about one in nine distances between the minima, and one in seven Huang–Rhys factors, moved by 10% or more. Searching 26 crossings in all coordinates changed their barriers by about 20% of their mean, and lowered 5 by over 0.1 eV. In a small cell, VASP's HSE06 repeated 172 sums of the two relaxation energies to 0.3% of their mean in the wider gaps, and to 0.5% in the narrower. In one more it ended in another electronic state, and was 55% higher. A barrier that rests on an extended curve is rough. Searching 61 defects again, with three times the random moves, found a lower state at 7 of their 183 stable charges (4%).", "definitions": "Q is the mass-weighted distance along the straight line from the higher charge's minimum (x = 0) to the lower's (x = 1). A charge's relaxation energy is its energy at the other's structure above its own minimum. Its phonon energy is from the cell's curvature along Q about that minimum, and its Huang–Rhys factor counts the phonons in its relaxation. A barrier on the curves is the least classical energy at which the two states meet, with the carrier at its band's edge. Tunnelling or a crossing off the line can make a real activation energy far lower, and a repulsive centre's field adds to it. Marcus's is (released − λ)²/4λ, for the mean relaxation energy λ, where the two are within twofold. A capture is inverted if it releases more than the final charge's relaxation energy. Light's energies are vertical ones, between the level and that band's edge. They're given where they lie in the gap and both charges keep the carrier on the defect, and don't show that it glows. A width is at half height, for a Gaussian. It takes one vibration along the line for all those in the cell, and so is narrower than they would give wherever soft and stiff ones both take part. A cross-section is for direct capture by many phonons alone, into one final structure, and is the coefficient over √(3kT/m), with the density-of-states mass. It leaves out capture through excited or hydrogen-like states, other vibrations, Auger capture and light, so a real one can be far larger. The carrier is taken to be in its band, though many oxides trap holes by themselves. A host's atom between the sites, with an empty site beside it, has sometimes just swung aside by about 1 Å, with its bonds whole. A small v is a vacancy.", "notes_with_values_in_HSE06_unless_they_name_another_method": ["Some of these results are doubtful; see the notes after them."], "band_gap_eV": {"HSE06": 3.14, "DD-r²SCAN": 3.5, "HISS": 3.68, "r²SCAN": 2.61}, "level_above_valence_band_eV": {"HSE06": 2.75, "DD-r²SCAN": 2.83, "HISS": 3.13, "r²SCAN": 2.28}, "distance_between_the_minima_u½Å": {"HSE06": 1.58, "DD-r²SCAN": 1.61, "HISS": 1.63, "r²SCAN": 1.56}, "longest_move_of_an_atom_Å": {"HSE06": 0.13, "DD-r²SCAN": 0.13, "HISS": 0.14, "r²SCAN": 0.13}, "part_of_each_relaxation_energy_from_ions_beyond_the_cell_eV": 0.09, "states": [{"charge": 0, "net_spin_μB": 0, "structure_in_HSE06": "One Si lies on a 4-fold site of C, with 4 Si at 2.16 to 2.24 Å. A 4-fold site of C is empty, 2.82 Å from the Si. Of the host's other atoms, these have drawn together: Si–Si from 3.08 to 2.47 Å.", "relaxation_energy_eV": {"HSE06": 0.53, "DD-r²SCAN": 0.55, "HISS": 0.58, "r²SCAN": 0.51}, "phonon_energy_meV": {"HSE06": 39, "DD-r²SCAN": 39, "HISS": 40, "r²SCAN": 39}, "Huang_Rhys_factor": {"HSE06": 12.0, "DD-r²SCAN": 13.0, "HISS": 13.0, "r²SCAN": 12.0}}, {"charge": -1, "net_spin_μB": 1, "structure_in_HSE06": "One Si lies on a 4-fold site of C, with 4 Si at 2.16 to 2.24 Å. A 4-fold site of C is empty, 2.82 Å from the Si. Of the host's other atoms, these have drawn together: Si–Si from 3.08 to 2.38 Å.", "relaxation_energy_eV": {"HSE06": 0.5, "DD-r²SCAN": 0.53, "HISS": 0.55, "r²SCAN": 0.48}, "phonon_energy_meV": {"HSE06": 38, "DD-r²SCAN": 39, "HISS": 39, "r²SCAN": 38}, "Huang_Rhys_factor": {"HSE06": 12.0, "DD-r²SCAN": 12.0, "HISS": 13.0, "r²SCAN": 11.0}}], "electron_capture": {"reaction": "Si_C–v_C(0) + e⁻ → Si_C–v_C(-1)", "centre": "neutral", "energy_released_eV": {"HSE06": 0.39, "DD-r²SCAN": 0.67, "HISS": 0.55, "r²SCAN": 0.33}, "barrier_rests_on_an_extended_curve_in": "DD-r²SCAN", "barrier_on_the_curves_eV": {"HSE06": 0.01, "DD-r²SCAN": 0.01, "HISS": 0.0, "r²SCAN": 0.01}, "Marcus's_barrier_eV": {"HSE06": 0.01, "DD-r²SCAN": 0.01, "HISS": 0.0, "r²SCAN": 0.01}, "emitted_light_eV": {"DD-r²SCAN": 0.14}, "absorbed_light_that_frees_the_carrier_eV": {"HSE06": 0.92, "DD-r²SCAN": 1.22, "HISS": 1.14, "r²SCAN": 0.84}, "direct_multiphonon_cross_section_at_300_K_cm²": {"HSE06": 3.7e-16, "DD-r²SCAN": 4.2e-16, "HISS": 5e-16, "r²SCAN": 2.7e-16}, "its_range_among_the_hybrids_in_decades": 0.1, "in_HSE06": {"coupling_eV_per_u½Å": 0.01, "coupling_taken_at": "Si_C–v_C(-1)", "Sommerfeld_factor_at_300_K": 1.0, "coefficient_at_300_K_cm³_per_s": 7.2e-09, "cross_section_cm²": {"150 K": 5.9e-16, "450 K": 2.6e-16}, "its_activation_energy_near_300_K_eV": -0.02}}, "hole_capture": {"reaction": "Si_C–v_C(-1) + h⁺ → Si_C–v_C(0)", "centre": "attractive", "energy_released_eV": {"HSE06": 2.75, "DD-r²SCAN": 2.83, "HISS": 3.13, "r²SCAN": 2.28}, "barrier_rests_on_an_extended_curve_in": "HSE06, DD-r²SCAN, HISS and r²SCAN", "barrier_on_the_curves_eV": {"DD-r²SCAN": "over 0.6", "HISS": "over 2.5", "r²SCAN": "1.5 to 2.3, by where the extension begins"}, "Marcus's_barrier_eV": {"HSE06": 2.43, "DD-r²SCAN": 2.41, "HISS": "over 2.5", "r²SCAN": 1.6}, "emitted_light_eV": {"HSE06": 2.22, "DD-r²SCAN": 2.28, "HISS": 2.54, "r²SCAN": 1.77}, "its_width_at_0_K_eV": {"HSE06": 0.39, "DD-r²SCAN": 0.4, "HISS": 0.41, "r²SCAN": 0.38}, "absorbed_light_that_frees_the_carrier_eV": {"DD-r²SCAN": 3.37, "HISS": 3.68}, "doubts_on_the_cross_section": "In HSE06 the capture releases over three times its relaxation energy, where one vibration gives far too little, and other routes usually take over. An attractive centre often captures much faster through its hydrogen-like states.", "direct_multiphonon_cross_section_at_300_K_cm²": {"HSE06": "under 1e-24", "HISS": "under 1e-24"}, "in_HSE06": {"coupling_eV_per_u½Å": 0.012, "coupling_taken_at": "Si_C–v_C(0)", "Sommerfeld_factor_at_300_K": 13.0}}, "agreement_between_methods": {"the_level_lies": {"in the gap's upper half": "HSE06, DD-r²SCAN, HISS and r²SCAN"}, "the_lower_barrier_on_the_curves_is": {"the electron's": "HSE06 and HISS"}, "the_electron's_capture_is": {"not inverted": "HSE06 and r²SCAN", "inverted": "DD-r²SCAN and HISS"}, "the_hole's_capture_is": {"inverted": "HSE06, DD-r²SCAN, HISS and r²SCAN"}, "range_of_λ_among_the_hybrids_as_percent_of_its_mean": 10}, "atoms_in_HSE06": {"orbital_that_takes_the_carrier": "By Löwdin's projections at x = 0.5 and one k-point, which can make like atoms differ, it has 26% on Si3 (mostly p) and 26% on Si4 (mostly p), and 9% on the half of the atoms that is furthest from the defect.", "bonds_and_near_distances_that_change_most_Å_from_0_to_-1": ["Si4–Si3 2.778 → 2.933", "Si5–Si4 3.191 → 3.053", "Si5–Si3 3.173 → 3.038", "Si5–Si2 2.474 → 2.378", "Si10–C2 1.941 → 1.878", "Si9–C1 1.942 → 1.880", "Si3–C5 1.871 → 1.908", "Si2–C3 1.882 → 1.918", "Si4–C4 1.876 → 1.911"], "shortest_distances_between_a_vacancy's_neighbours_Å": ["Si–Si 2.47 → 2.38 (3.08 in the perfect crystal)", "Si–Si 2.78 → 2.93 (3.08 in the perfect crystal)", "Si–Si 3.13 → 3.02 (3.08 in the perfect crystal)", "Si–Si 3.14 → 3.02 (3.08 in the perfect crystal)", "Si–Si 3.17 → 3.04 (3.08 in the perfect crystal)", "Si–Si 3.19 → 3.05 (3.08 in the perfect crystal)"], "columns": "atom | place at x = 0, in Å from the defect's middle | move to x = 1, in Å | moments at x = 0 and 1, in μB", "nearest_atoms": ["Si1 | 0.00 -0.79 -1.17 | 0.00 -0.01 0.01 | 0.00 0.01", "Si2 | 0.01 1.31 -0.49 | 0.00 -0.04 0.07 | 0.00 0.08", "Si3 | 1.39 -0.21 1.87 | 0.08 0.09 -0.05 | 0.00 0.20", "Si4 | -1.39 -0.22 1.87 | -0.08 0.09 -0.05 | 0.00 0.20", "Si5 | 0.01 2.64 1.60 | 0.00 -0.10 -0.01 | 0.00 0.07", "Si6 | 1.73 -1.97 -0.61 | 0.01 0.00 0.00 | 0.00 0.01", "Si7 | -1.73 -1.99 -0.62 | 0.00 0.01 0.00 | 0.00 0.01", "Si8 | 0.00 -0.94 -3.40 | 0.00 0.00 0.01 | 0.00 0.00", "C1 | 2.94 0.78 1.17 | 0.13 0.00 0.00 | 0.00 0.06", "C2 | -2.94 0.77 1.17 | -0.12 0.01 0.00 | 0.00 0.06", "C3 | 1.59 1.79 -1.38 | 0.00 -0.02 0.01 | 0.00 0.01", "C4 | -1.58 -1.98 1.25 | -0.01 0.03 0.00 | 0.00 0.01", "C5 | 1.57 -1.96 1.25 | 0.01 0.03 0.00 | 0.00 0.01", "Si9 | 4.55 -0.10 1.80 | 0.05 0.00 0.00 | 0.00 0.02", "Si10 | -4.55 -0.11 1.79 | -0.05 0.01 0.00 | 0.00 0.02"]}, "curves_in_HSE06": {"columns": "x | Q in u½Å | the cell's energy in eV above its own minimum, of Si_C–v_C(0) | of Si_C–v_C(-1). Brackets mark a point that the curve leaves out, as one charge's electrons are changing their state there or before it, and a dash one that wasn't obtained.", "points": ["-2.39 | -3.78 | 2.601 | –", "-1.75 | -2.78 | 1.401 | –", "-1.15 | -1.82 | 0.601 | –", "-0.56 | -0.88 | 0.141 | (0.803)", "0.00 | 0.00 | 0.000 | 0.410", "0.25 | 0.40 | 0.028 | 0.235", "0.50 | 0.79 | 0.111 | 0.106", "0.75 | 1.19 | 0.250 | 0.027", "1.00 | 1.58 | 0.442 | 0.000", "1.57 | 2.49 | 1.081 | 0.145", "2.16 | 3.42 | 2.010 | 0.606", "2.76 | 4.36 | (2.826) | 1.297", "4.08 | 6.46 | – | 3.682"]}, "host_crystal": {"primitive_cell_Å": ["3.0779 0.0000 0.0000", "-1.5390 2.6655 0.0000", "0.0000 0.0000 10.0772"], "supercell_matrix": [[0, 4, 0], [2, -1, -1], [-5, -2, 0]], "nearest_image_Å": 12.3, "means_over_directions_in_r²SCAN": {"optical_permittivity": 6.64, "static_permittivity": 10.0, "mean_longitudinal_optical_phonon_meV": 121}, "masses_of_one_band_and_valley_in_HSE06": {"electron": {"density_of_states": 0.35, "harmonic_mean": 0.34}, "hole": {"density_of_states": 1.6, "harmonic_mean": 0.68}}}, "notes_on_the_results": {"notes_with_values_in_HSE06_unless_they_name_another_method": ["In r²SCAN the range of the hole's barrier includes an extension from a point at which two orbitals seem to mix, which tends to be too high."]}, "run_times": ["HSE06 relaxation and search for lower electronic states in our DFT code, 3 runs (159 atoms): 20 to 40 s each on one H100.", "HSE06 in our DFT code: both charges' relaxations, the points of both curves, and the searches for lower electronic states (159 atoms): 146 s on one H100.", "HSE06 relaxation of the perfect supercell, and band edges in the primitive cell, in our DFT code (160 atoms): 12 s on one H200.", "HSE06 electron–phonon couplings with the band edges in our DFT code (159 atoms): 97 s on one H100.", "DD-r²SCAN in our DFT code: both charges' relaxations, the points of both curves, and the searches for lower electronic states (159 atoms): 259 s on one H100.", "DD-r²SCAN relaxation of the perfect supercell, and band edges in the primitive cell, in our DFT code (160 atoms): 15 s on one H100.", "HISS in our DFT code: both charges' relaxations, the points of both curves, and the searches for lower electronic states (159 atoms): 191 s on one H100.", "HISS relaxation of the perfect supercell, and band edges in the primitive cell, in our DFT code (160 atoms): 33 s on one H200.", "r²SCAN in our DFT code: both charges' relaxations, the points of both curves, and the searches for lower electronic states (159 atoms): 791 s on 32 vCPUs (AMD EPYC 9755).", "r²SCAN relaxation of the perfect supercell, and band edges in the primitive cell, in our DFT code (160 atoms): 17 s on 32 vCPUs (AMD EPYC)."]}